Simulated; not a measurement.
{"formula": "AlP", "space_group": "F-43m", "property": "doping limits", "method": {"name": "r²SCAN supercells of the charged native defects, at one k-point, corrected for their size, and set against HSE06's band edges, with the energies of some that come near setting a limit from a larger supercell of 128 atoms", "program": "VASP 6.6.1, with our DFT code for the band edges and the permittivity, and pydefect 0.10.1 for the correction", "known_error": "Where two crystals' limits differed by 0.75 eV or more, the one with the lower value had reached the higher measured carrier density in 26 of 26 p-type pairs, mostly against three oxides, and 36 of 47 n-type ones, and in wide gaps the limits can be too hopeful by 0.7 eV or more."}, "notes": ["The limits are from vacancies of Al and P; interstitial Al and P; the antisites P on Al and Al on P. Net charges are in brackets, with any spin. With its electrons paired, each is taken at its usual charges, or, if it has none, at growing charges of both signs, up to one that is too great for it, and beyond 4 only as far as its ions' full charges lead. Unpaired electrons are tried where one of those states has a level for them. A listed state needn't be the defect's stable one anywhere in the gap, and at a high charge may include carriers that the host traps beside it. The supercell has 54 atoms, and its images lie 11.6 Å apart. There, at one mean-value k-point, away from Γ, VASP relaxed 42 defect structures with PBEsol, and then, with r²SCAN, each defect's best at each charge that it held. A relaxation stops, often at its first step in the second functional, once it is predicted to gain under 4 meV more in the first or 8 meV in the second, and that gain is counted. One that runs out of steps may have up to 50 meV left. The size correction (after Kumagai and Oba) uses a static permittivity of 9.5.", "A limit is the Fermi level at which the first of these native defects costs nothing, and says nothing of whether a dopant dissolves or is shallow.", "The remaining notes are on the crystal's structure and ground state.", "The gap in r²SCAN is typically 20 to 30% too narrow, by our tests."], "values": {"host_band_gap_eV": 2.29, "p_type_limit_above_valence_band_eV": -0.06, "n_type_limit_below_conduction_band_eV": -1.05, "growth_for_these_limits": "the best for each doping"}, "structure": {"cell": {"a": 5.479}, "sites": [["Al", "4a", 0, 0, 0], ["P", "4c", 0.25, 0.25, 0.25]], "relaxed_in": "r²SCAN", "starting_structure": "a measured one from the Crystallography Open Database"}, "ground_state": {"method": "r²SCAN", "program": "our DFT code", "energy_above_hull_meV_per_atom": 0, "magnetic_order": "none"}, "notes_on_the_results": {"notes": ["Aligned by the mean electrostatic potential, HSE06's valence-band top lies 0.32 eV below r²SCAN's, and its conduction-band bottom 0.04 eV above r²SCAN's, whose gap is 1.93 eV with the supercell's settings. The chemical potentials are bounded by the crystal's competing phases, calculated in our DFT code with r²SCAN at 0 K. Any lower form of its own formula is ignored.", "With r²SCAN, VASP also relaxed the defects that come within 0.2 eV of setting a limit in a larger supercell, of 128 atoms whose images lie 15.5 Å apart, and corrected them likewise. That changed their energies by −0.15 eV for interstitial Al (3+), −0.07 eV for P on Al (2+) and −0.03 eV for the Al vacancy (3−). The results include those changes, while the structures and the other defects' energies are the first cell's. The first cell alone gave a p-type limit of −0.11 eV and an n-type limit of −1.06 eV. In our tests, doubling the cell once more moved such defects' pinning levels by 0.03 eV on average, either way, and by 0.16 at most.", "p-type limit: −0.06 eV, counted from the valence-band top into the gap, and so inside the band. Only with the Fermi level there would interstitial Al (3+) and P on Al (2+) cost nothing. By HSE06's edges that is too near the edge to tell whether p-type doping is hindered. This is in the growth that favours p-type doping most, with chemical potentials, counted from the elements at 0 K, of −1.00 eV for Al and −0.49 eV for P.", "In that growth, with the Fermi level at the valence-band top, the formation energies, in the order in which the donors would pin it, are 0.19 eV for interstitial Al (3+), 0.13 eV for P on Al (2+), 1.59 eV for the P vacancy (3+), 1.40 eV for interstitial Al (2+, spin 1/2), 2.56 eV for interstitial P (3+), 1.96 eV for the P vacancy (2+, spin 1/2), 1.25 eV for P on Al (+, spin 1/2), 2.73 eV for interstitial P (2+, spin 1/2), 2.39 eV for the P vacancy (+) and 2.79 eV for interstitial P (+). Interstitial Al (3+) has 4 P at 2.34 Å.", "n-type limit: −1.05 eV, counted from the conduction-band bottom into the gap, and so inside the band. Only with the Fermi level there would the Al vacancy (3−) cost nothing. This is in the growth that favours n-type doping most, with chemical potentials, counted from the elements at 0 K, of 0.00 eV for Al and −1.49 eV for P, in equilibrium with elemental Al.", "In that growth, with the Fermi level at the conduction-band bottom, the formation energies, in the order in which the acceptors would pin it, are 3.15 eV for the Al vacancy (3−), 5.57 eV for the P vacancy (4−, spin 1/2), 4.23 eV for the P vacancy (3−), 2.87 eV for Al on P (2−), 3.37 eV for the Al vacancy (2−, spin 1/2), 3.42 eV for the P vacancy (2−, spin 1/2), 7.29 eV for interstitial P (3−), 2.67 eV for Al on P (−, spin 1/2), 3.00 eV for the P vacancy (−), 6.35 eV for interstitial P (2−, spin 1/2) and 4.22 eV for interstitial P (−). Where a defect costs more at a greater charge, by these energies it never takes that charge with the Fermi level in the gap. Around the Al vacancy (3−), its 4 nearest P (at first 2.37 Å away) move about 0.15 Å inwards.", "Far inside a band, a charge state that wasn't calculated can form first. So may one that the defect doesn't hold at the band's edge. Such a limit can therefore be too hopeful, by up to about 1 eV."]}, "run_times": {"this_property": ["Our DFT code, r²SCAN single point (2 atoms, 6×6×6 k-mesh): 3 s on 4 vCPUs (Intel Xeon).", "Our DFT code, HSE06 single point with band energies (2 atoms, 6×6×6 k-mesh, bands at 2 k-points): 7 s on 16 vCPUs (Intel Xeon).", "Our DFT code, r²SCAN single point with band energies (2 atoms, 432 k-points, bands at 4 k-points): 3 s on 4 vCPUs (Intel Xeon).", "Our DFT code, r²SCAN DFPT Γ-point phonons, permittivity and Born charges with their ground state (2 atoms, 6×6×6 k-mesh, 6×6×6 k-mesh for the density and further k-points of its own for the field's response): 7 s on 4 vCPUs (Intel Xeon).", "pydefect, finite-size charge corrections, 66 runs: 2 to 3 s each on 4 vCPUs, summing to 2.4 min.", "Its runs, timed or not, include those on the perfect crystal, and any on an element, but not those behind its hull of competing phases."]}}